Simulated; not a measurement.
{"formula": "Na3PS4", "space_group": "P-42_1c", "property": "the optical frequencies, with the atoms that move in each", "method": {"name": "lattice dynamics at Γ, starting from the crystal as relaxed in HSE06+D3", "program": "our DFT code", "run_in": "HSE06+D3", "as_run": ["Our DFT code calculated the vibrations at Γ by perturbation theory in HSE06+D3, for the relaxed crystal. The force constants come from a coarser k-mesh than usual, and are corrected by the change that r²SCAN shows between the two."], "in_general": "The harmonic frequencies at the zone centre of the primitive cell are calculated in the ground state's own method and magnetic order, for a metal or an insulator. They leave out the longitudinal shift, anharmonicity and the rest of the zone, so they can't show that a crystal is stable. Against 15 or more crystals' measurements, r²SCAN's and HSE06's highest frequency was typically 2 or 3% off, more if soft. Our DFT code gives the force constants, or VASP the forces on displaced atoms, from which our own scripts take them. The scripts impose the crystal's symmetry and the acoustic sum rule, and find the modes."}, "notes": ["Our DFT code calculated the vibrations at Γ by perturbation theory in HSE06+D3, for the relaxed crystal. The force constants come from a coarser k-mesh than usual, and are corrected by the change that r²SCAN shows between the two."], "values": {"lowest_optical_vibration_at_Γ_in_cm⁻¹": 34, "highest_vibration_at_Γ_without_the_longitudinal_shift_in_cm⁻¹": 587}, "structure": {"cell": {"a": 6.761, "c": 6.899}, "sites": [["Na", "2a", 0, 0, 0], ["Na", "4d", 0, 0.5, 0.07], ["P", "2b", 0, 0, 0.5], ["S", "8e", 0.156, 0.1928, 0.3306]], "relaxed_in": "HSE06+D3", "starting_structure": "a measured one from the Crystallography Open Database"}, "notes_on_the_results": {"notes": ["Optical vibrations at Γ in cm⁻¹, each with the element that has the largest share of its kinetic energy: 34 (×2, 66% Na), 77 (80% Na), 93 (×2, 63% Na), 110 (56% S), 111 (×2, 46% S), 111 (83% Na), 122 (×2, 53% S), 126 (52% S), 154 (×2, 65% S), 165 (82% S), 169 (×2, 87% Na), 170 (87% Na), 187 (×2, 65% Na), 199 (79% Na), 202 (51% Na), 208 (80% Na), 218 (×2, 69% Na), 223 (98% S), 226 (99% S), 227 (×2, 76% Na), 238 (99% S), 239 (98% S), 280 (87% S), 282 (80% S), 293 (×2, 85% S), 295 (×2, 76% S), 427 (100% S), 428 (100% S), 555 (62% P), 556 (×2, 62% P), 585 (65% P), 587 (×2, 65% P). In a polar crystal these are the transverse frequencies.", "Each element's frequency in cm⁻¹, if one of its atoms moved in every primitive cell, all in step, with the other atoms held, as a root mean square over sites and directions: Na 166, P 469 and S 281. The root mean square of all the frequencies at Γ, with the three acoustic ones as zero, is 278 cm⁻¹."]}, "run_times": {"this_calculation": ["Our DFT code, HSE06+D3 DFPT Γ-point phonons with their ground state (16 atoms, 3×3×3 k-mesh): 2.2 min on 32 vCPUs (Intel Xeon).", "Our DFT code, r²SCAN DFPT Γ-point phonons with their ground state, 2 runs (16 atoms): 20 s (3×3×3 k-mesh) and 38 s (48 k-points) on 16 vCPUs (Intel Xeon).", "Together these used 85 vCPU-minutes."]}}